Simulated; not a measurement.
{"formula": "NaBaLaH6", "space_group": "P3", "property": "electric field gradients and quadrupole couplings", "method": {"name": "r²SCAN", "program": "dft", "known_error": "In our tests on 74 crystals, 83 quadrupole couplings of various elements lay typically 10% from the measured ones, and within 25% four times in five, though small ones can be far off."}, "notes": ["The gradients are for atoms at rest. Vzz is the tensor's principal value of largest size. A coupling is the size of eQVzz/h, for the isotope's tabulated quadrupole moment Q (Stone, IAEA, INDC(NDS)-0833, 2021). A site's number counts its element's sites in the structure's order.", "Our tests had no ²H.", "The remaining notes are on the crystal's structure and ground state.", "The gap in r²SCAN is typically 20 to 30% too narrow, by our tests."], "structure": {"cell": {"a": 6.298, "c": 3.982}, "sites": [["Na", "1a", 0, 0, 0], ["Ba", "1b", "1/3", "2/3", 0.2386], ["La", "1c", "2/3", "1/3", 0.719], ["H", "3d", 0.0588, 0.6898, 0.7375], ["H", "3d", 0.4088, 0.1242, 0.2125]], "relaxed_in": "r²SCAN", "starting_structure": "a calculated one, made by putting other elements into a structure from the Materials Project or the Crystallography Open Database and relaxing it with the learned potential PET-OMat"}, "values": {"sites": {"Na": {"Vzz_1e21_V_per_m2": 1.0, "asymmetry": 0.0, "Vzz_axis": "along c", "isotope": "23Na", "quadrupole_coupling_size_MHz": 2.51, "highest_NQR_line_MHz": 1.26}, "Ba": {"Vzz_1e21_V_per_m2": 0.06, "asymmetry": 0.0, "isotope": "137Ba", "quadrupole_coupling_size_MHz": 0.343, "highest_NQR_line_MHz": 0.172}, "La": {"Vzz_1e21_V_per_m2": -8.09, "asymmetry": 0.0, "isotope": "139La", "quadrupole_coupling_size_MHz": 40.3, "highest_NQR_line_MHz": 8.64}, "H1": {"Vzz_1e21_V_per_m2": 0.157, "asymmetry": 0.64, "isotope": "2H", "quadrupole_coupling_size_MHz": 0.011, "highest_NQR_line_MHz": 0.01}, "H2": {"Vzz_1e21_V_per_m2": -0.144, "asymmetry": 0.55, "isotope": "2H", "quadrupole_coupling_size_MHz": 0.01, "highest_NQR_line_MHz": 0.0088}}}, "ground_state": {"method": "r²SCAN", "program": "dft", "energy_above_hull_meV_per_atom": 25, "magnetic_order": "none"}, "run_times": {"this_property": ["r²SCAN single point with electric field gradients (9 atoms, 288 k-points): 18 s on 4 vCPUs (Intel Xeon)."]}}